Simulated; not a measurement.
{"formula": "SrPtCd", "space_group": "Pnma", "property": "orbital make-up of the electronic states", "method": {"name": "r²SCAN, with Löwdin's projections of the states", "program": "our DFT code", "known_error": "In our tests on 61 crystals, our DFT code and VASP agreed within 0.05 eV on a centre and 1 point on a share nine times in ten, but another choice of orbitals often changes a share by 10 to 60% of itself, and typically moves a centre by 0.1 eV, or by 0.3 for an early metal's d and 0.7 for a metal's p."}, "notes": ["Our DFT code projects the states on free atoms' orbitals, made orthogonal by Löwdin's method, and our own script averages over energy, so counts and shares are approximate.", "A shell's centre is the mean energy of the middle 80% of its filled states, over all its element's atoms, and its marks are the means around their 10% and 90% points. Its count includes its share of the bonds, so a formally empty shell has one too.", "In our tests against measurement (in arXiv:1505.05245 and arXiv:2007.11150), r²SCAN put the d states of Zn and Cd 1.6 to 3.2 eV too high.", "Energies are from the Fermi level, and states are counted down to −12 eV, or −17 for Cd 4d. A shell may have gaps between its marks, so its centre is a mean and needn't be a level. Weight in a distant band can pull a mark far out, and the centre too.", "Densities of states are of both spins, and are converged to about 5%, except beside narrow peaks and in dips. Those at the Fermi level are averaged over about 0.1 eV, so beside a steep edge they take in its tail.", "The empty d shell of Sr is projected on for the shares, and not for the counts.", "The d shell of Sr is wide enough to take in part of the neighbours' states, so its weight at the Fermi level can be too high.", "These states are calculated without spin–orbit coupling, which would split Pt 5d."], "caution": "Some of these results are doubtful; see the notes after them.", "values": {"filled_shells": {"Pt 5d": {"electrons_per_atom": 9.5, "centre_eV": -2.74, "lower_mark_eV": -3.6, "upper_mark_eV": -2.2}, "Cd 4d": {"electrons_per_atom": 10.0, "centre_eV": -9.02, "lower_mark_eV": -9.2, "upper_mark_eV": -8.8}}, "states_at_the_fermi_level_per_eV_per_atom": 0.34, "mean_states_per_eV_per_atom_in_ranges_from_the_fermi_level": {"−1.5 to 0 eV": 0.32, "−0.3 to 0 eV": 0.3, "0 to 0.3 eV": 0.36, "0 to 1.5 eV": 0.49}, "shares_at_the_fermi_level_percent": {"Sr 4d": 34, "Pt 5d": 13, "Cd 4d": 1, "the rest": 53}, "states_at_the_fermi_level_per_eV_per_atom_of_its_element": {"Sr 4d": 0.34, "Pt 5d": 0.13, "Cd 4d": 0.006}}, "structure": {"cell": {"a": 7.545, "b": 4.483, "c": 8.608}, "sites": [["Sr", "4c", 0.0287, 0.25, 0.1812], ["Pt", "4c", 0.2711, 0.25, 0.8782], ["Cd", "4c", 0.1444, 0.25, 0.5664]], "relaxed_in": "r²SCAN", "starting_structure": "a measured one from the Crystallography Open Database"}, "ground_state": {"method": "r²SCAN", "program": "our DFT code", "energy_above_hull_meV_per_atom": 0, "magnetic_order": "none"}, "notes_on_the_results": {"notes": ["Within 1.5 eV of the Fermi level the density of states, per eV and atom and averaged over about 0.1 eV, is highest (0.71) at the upper end of that range. Within 1.5 eV of the Fermi level it is lowest (0.25) at −0.40 eV.", "The rest of the states lies in shells that aren't named, such as most elements' outer s, or in no orbital, as between the atoms. At the Fermi level it is so large that the named shells are a poor description. Most metals' empty p shells aren't projected on, so their neighbours' counts and shares take in part of that weight."]}, "run_times": {"this_property": ["Our DFT code, r²SCAN single point with density of states, 2 runs (12 atoms, 160 k-points, 1,080-point k-mesh for the density of states): 46 s each on 16 vCPUs (AMD EPYC).", "Of these, the runs added for the analysis of the shells (methods run: r²SCAN) used 12 vCPU-minutes.", "Of these, the runs added for the analysis of the Fermi level (methods run: r²SCAN) used 12 vCPU-minutes.", "A calculation may also rest on runs that weren't added for it."]}}